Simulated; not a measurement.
{"formula": "Zr3Fe5Co3Al", "space_group": "R3m", "property": "magnetic ground state among collinear orders", "method": {"name": "r²SCAN", "program": "dft", "known_error": "On metals of V to Ni other than oxides and halides in our tests, it told rightly whether a magnet has a net moment or is an antiferromagnet in 82 of 96, made strong magnets' net moments 14% too large on average, and gave moments to 13 of 22 that have no magnetic order. Its competing phases and elements may have used any of our builds. Put on one zero, their energies agreed within 0.13 meV per atom in nine of ten, but about one magnetic run in fifty ended in another state."}, "notes": ["The moments are spins alone, and a site's is that within a sphere whose radius is about 0.4 of its atom's shortest bond.", "A label such as Zr1 counts that element's sites, in the structure's order.", "Moments that are too large can reverse the polarisation's sign, as they do in iron.", "r²SCAN puts the magnetic metals Cr, Fe and Co too low in energy beside many of their compounds, so one that has been made can seem unstable, most of all where that element is among its competing phases.", "In our tests r²SCAN made most magnetic metals' net moments too large, a few by over half. A weak moment can be several times too large, and even a large one may not be real."], "caution": "Some of these results are doubtful; see the notes after them.", "structure": {"cell": {"a": 4.929, "c": 23.99}, "sites": [["Zr", "3a", 0, 0, 0], ["Zr", "3a", 0, 0, 0.125], ["Zr", "3a", 0, 0, 0.5052], ["Fe", "3a", 0, 0, 0.3154], ["Fe", "3a", 0, 0, 0.8126], ["Fe", "9b", 0.1666, 0.8334, 0.8983], ["Co", "9b", 0.168, 0.832, 0.3964], ["Al", "3a", 0, 0, 0.628]], "relaxed_in": "r²SCAN", "starting_structure": "a calculated one, made by putting other elements into a structure from the Materials Project or the Crystallography Open Database and relaxing it with the learned potential PET-OMat"}, "values": {"magnetic_order": "ferrimagnetic", "kind_of_order_is_decided_in_this_method": true, "net_moment_μB_per_formula_unit": 13.08, "magnetisation_T": 0.91, "site_moments_μB": {"Zr1": -0.51, "Zr2": -0.54, "Zr3": -0.59, "Fe1": 2.52, "Fe2": 2.55, "Fe3": 2.42, "Co": 1.51, "Al": -0.1}, "spin_polarisation_at_fermi_level_percent": -23, "list_of_orders": [{"order": "parallel spins on Fe1, Fe2, Fe3 and Co with Zr1, Zr2 and Zr3 opposed", "energy_meV_per_magnetic_atom": 0}, {"order": "spins opposed in none of the Co–Fe1 pairs at 2.41 Å, none of the Co–Fe2 pairs at 2.44 Å, all of the Fe1–Fe3 pairs at 2.46 Å and none of the Fe2–Fe3 pairs at 2.50 Å", "energy_meV_per_magnetic_atom": 32}, {"order": "spins opposed in none of the Co–Fe1 pairs at 2.41 Å, all of the Co–Fe2 pairs at 2.44 Å, none of the Fe1–Fe3 pairs at 2.46 Å and none of the Fe2–Fe3 pairs at 2.50 Å", "energy_meV_per_magnetic_atom": 75}, {"order": "spins opposed in all of the Co–Fe1 pairs at 2.41 Å, none of the Co–Fe2 pairs at 2.44 Å, none of the Fe1–Fe3 pairs at 2.46 Å and none of the Fe2–Fe3 pairs at 2.50 Å (1.2 μB on Co)", "energy_meV_per_magnetic_atom": 82}]}, "ground_state": {"method": "r²SCAN", "program": "dft", "energy_above_hull_meV_per_atom": 84}, "notes_on_the_results": {"notes": ["By their coarse meshes of k-points, the list's energies can be several meV off.", "The polarisation is averaged over about 0.1 eV, and is negative since it favours the minority spin.", "This is the lowest state found from 20 collinear starts. The list's distances and energies, per Fe or Co atom, are from rougher runs with fewer k-points, on the structure relaxed from parallel spins. With the two compared states relaxed and with the full k-points, the best other state whose large spins aren't parallel lies 25 meV per Fe or Co atom higher. The list leaves out further states, from +82 up."]}}